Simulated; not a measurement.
{"material": "amorphous SiO₂/largely crystalline HfO₂ with an oxide layer of Sr", "family": "dipole layers between amorphous silica and largely crystalline hafnia", "design": {"dopant": "Sr", "codopant": null, "share": 50}, "added_cations_1e14_per_cm2": {"Sr": 7.26}, "method": "Learned potentials made this structure. NEP89 quenched the two films, and PET-MAD relaxed them, and then, with every mass set to 25 u, melted the middle of the stack at 5000 K, held it at 3200 K for 4.5 ps, cooled it to 1400 K in 9 ps and then to 100 K, and relaxed it. r²SCAN at 500 eV (PAW, Γ point, dipole correction) then relaxed it for up to 12 steps, towards 0.12 eV/Å. Atoms tagged 0 stayed where the potentials put them, and those tagged 2 moved as one body. The undoped stacks' and crystalline oxides' values were calculated beforehand in the DFT code, with the same PAW files. A threshold shift is the vacuum step of a blank, which is the same stack with a layer of HfO₂, less this stack's.", "check_against_measurements": "This method missed its check: for six elements, differences between mean shifts were 0.32 V off, where 0.25 was allowed and predicting no change gives 0.44. That supports a large change's direction, and not its size. The other quantities are unchecked. Measured with Sr alone, in other stacks: the most negative of five caps of unknown dose (Kirsch et al., Applied Physics Letters, 2008), whose shifts were 0.25 to 0.6 V in size (Sivasubramani et al., VLSI Symposium 2007).", "limits": "There is no silicon channel, gate metal or fixed charge, and the layer was put at the interface by hand. The potentials have no explicit long-range electrostatics. PET-MAD's energies favour large dipoles more than r²SCAN's do, so it probably exaggerates differences between layers. The slab's free faces can set its gap. The melt's height is fixed by an assumed volume for each oxide, which the added thickness mostly repeats.", "note": "This is one small glass. Its step scatters from glass to glass by 0.6 to 1.2 V, depending on the layer, so only the mean of many is a prediction. A state's shares are as the DFT code divides it among the atoms, and another division would give other shares.", "zero_of_the_shifts": "The blank only adds HfO₂ to HfO₂, which should shift nothing, yet its vacuum step lies 0.26 ± 0.05 V from that of the stack with no layer, for an unknown cause. So the zero of these shifts is unsure by about that much, and those from the blank were mostly more negative than the measured ones.", "threshold_shift_of_all_cells_V": {"mean": -1.185, "standard_error": 0.085, "cells": 127, "mean_from_the_stack_with_no_layer": -0.909}, "r2SCAN": {"vacuum_step_hafnia_less_silica_eV": 1.104, "slab_gap_eV": 2.632, "highest_filled_state_shares": {"O": 0.93, "Si": 0.0, "Hf": 0.05, "Sr": 0.01}, "lowest_empty_state_shares": {"O": 0.68, "Si": 0.28, "Hf": 0.0, "Sr": 0.03}, "threshold_shift_V": -1.838, "largest_force_left_eV_per_angstrom": 0.11, "dopants": {"Sr": {"effective_coordination_number": 5.56, "oxygen_bond_angstrom": 2.546, "share_of_its_oxygens_on_Si": 0.47, "share_of_its_oxygens_on_Hf": 0.53}}, "Si_O_Si_bridges": 45, "oxygens_on_one_Si": 6, "O_O_bonds": 0}, "structure_from_the_learned_potentials": {"cell_angstrom": [10.5, 10.5, 29.0], "elements": "O O Si O O O O O O O Si O O O Si Si O O Si Si O O Si Si O O Si O Si Si O Si Si Si Si Si O Si Si O Si O Si O O O O O Si O O O O O O Si O O O O O O O Si O O Si O O O O O O Hf Hf Hf O O O Hf O O O O O Hf O O O Hf Hf Hf O O O Hf O O O O O Hf O O O O O O O Hf O O O O Hf O Hf O O Hf Hf O O O Hf O O O O O Hf O Hf Hf Hf Hf O Hf O O O Hf O Hf O O Sr Sr O O Sr O O Sr O Sr Sr Sr O Sr", "tags": "1010001011010010111101101000001110001111111110101111000010000010000101112211222121112211111212222121121221212212111112122111222222211112111222211111111111111111", "positions_angstrom": [[8.749, 8.791, 10.024], [10.096, 2.97, 6.032], [2.476, 0.252, 11.007], [10.276, 7.886, 8.155], [8.275, 9.634, 7.512], [0.673, 5.413, 7.274], [7.871, 3.901, 10.367], [6.567, 9.819, 5.367], [1.233, 6.326, 9.669], [1.549, 0.79, 12.174], [7.968, 6.648, 6.381], [7.258, 8.814, 18.436], [10.433, 0.871, 7.577], [6.603, 4.826, 8.373], [6.724, 7.077, 11.966], [10.237, 1.318, 6.022], [1.696, 4.06, 13.94], [9.948, 1.04, 13.464], [8.887, 1.501, 12.3], [1.421, 5.126, 10.7], [8.426, 7.992, 5.525], [5.168, 3.308, 13.341], [5.19, 4.745, 12.662], [3.906, 7.888, 7.931], [5.772, 10.213, 10.386], [9.047, 0.356, 5.398], [1.273, 0.52, 8.408], [5.052, 3.951, 6.552], [8.095, 9.594, 5.899], [8.754, 8.41, 8.464], [5.441, 4.484, 10.981], [4.802, 9.052, 10.717], [3.012, 2.66, 9.549], [2.573, 0.771, 5.868], [4.541, 2.48, 7.002], [5.128, 10.182, 6.032], [5.359, 7.97, 11.852], [0.574, 10.404, 13.131], [8.809, 9.14, 11.599], [7.976, 7.988, 12.402], [6.702, 4.957, 9.992], [3.448, 9.588, 11.572], [2.262, 5.482, 13.546], [2.624, 4.102, 10.172], [1.985, 6.652, 14.645], [2.347, 10.496, 7.303], [7.774, 2.411, 12.921], [4.578, 6.407, 7.782], [9.415, 3.458, 10.052], [0.016, 4.344, 10.808], [7.04, 6.452, 10.497], [9.491, 2.016, 10.827], [7.896, 7.128, 7.95], [5.435, 1.147, 6.714], [3.135, 2.264, 6.206], [9.962, 4.317, 6.994], [8.146, 0.094, 11.836], [4.354, 2.448, 8.609], [2.32, 7.533, 7.692], [6.473, 6.124, 6.024], [8.878, 5.3, 6.271], [1.109, 0.936, 5.187], [4.136, 8.298, 9.464], [0.96, 6.769, 8.168], [9.624, 3.639, 8.441], [4.681, 8.892, 6.917], [5.628, 5.337, 7.175], [1.705, 2.065, 8.832], [3.78, 10.468, 5.108], [1.532, 10.201, 9.778], [1.704, 5.903, 12.06], [3.407, 1.576, 10.723], [5.757, 5.662, 21.881], [7.012, 2.16, 23.463], [8.479, 3.839, 18.327], [5.947, 2.172, 19.709], [8.48, 5.664, 22.068], [5.758, 2.161, 21.88], [5.72, 0.411, 23.837], [5.872, 9.71, 16.412], [5.718, 7.417, 23.837], [4.537, 0.4, 20.272], [3.038, 3.738, 16.259], [9.813, 5.371, 18.219], [0.465, 3.913, 23.829], [9.596, 7.412, 22.356], [4.713, 9.61, 18.088], [1.929, 7.512, 20.153], [7.176, 2.135, 18.074], [3.152, 0.534, 18.724], [8.396, 0.407, 18.387], [7.014, 9.159, 23.463], [7.063, 0.431, 19.946], [3.232, 2.163, 22.077], [5.76, 9.157, 21.879], [9.594, 3.912, 22.355], [0.466, 0.412, 23.83], [7.124, 3.87, 19.911], [8.482, 9.161, 22.069], [9.724, 7.468, 20.208], [5.352, 8.021, 15.595], [4.344, 7.415, 22.367], [1.782, 0.313, 20.151], [8.161, 7.41, 23.886], [2.906, 3.912, 23.889], [4.994, 7.403, 20.093], [5.718, 3.915, 23.838], [10.111, 3.861, 20.216], [8.159, 3.912, 23.881], [1.757, 9.161, 23.462], [9.698, 2.093, 18.185], [0.464, 7.412, 23.83], [4.959, 0.447, 15.229], [9.762, 9.416, 18.123], [5.863, 5.518, 19.699], [4.555, 3.867, 20.18], [0.469, 2.011, 19.786], [0.508, 5.656, 21.873], [8.828, 7.326, 16.217], [1.758, 5.66, 23.461], [7.013, 5.662, 23.462], [2.095, 5.093, 18.624], [7.689, 0.087, 16.436], [2.049, 2.285, 18.562], [9.595, 0.413, 22.357], [3.23, 9.165, 22.077], [2.905, 0.413, 23.892], [3.23, 5.664, 22.075], [0.504, 2.16, 21.875], [8.161, 0.411, 23.884], [4.346, 0.413, 22.368], [9.742, 0.405, 20.203], [8.921, 7.384, 18.148], [0.74, 9.06, 19.616], [5.856, 9.267, 19.775], [4.346, 3.915, 22.366], [2.045, 9.59, 17.901], [3.511, 3.786, 18.103], [4.855, 5.354, 17.959], [0.507, 9.158, 21.875], [8.478, 2.161, 22.068], [1.759, 2.162, 23.461], [2.904, 7.412, 23.89], [0.661, 5.908, 19.714], [7.38, 6.037, 18.506], [0.631, 7.346, 18.018], [0.34, 8.75, 16.069], [3.645, 8.405, 13.949], [6.426, 5.839, 13.004], [4.581, 2.003, 18.189], [0.791, 4.971, 16.257], [1.501, 9.9, 14.305], [10.303, 9.225, 12.263], [3.18, 2.22, 14.527], [3.907, 5.606, 13.169], [3.274, 7.368, 18.12], [6.015, 1.852, 11.294], [6.773, 6.052, 15.996], [8.131, 4.081, 16.402], [7.1, 2.21, 15.332]]}, "structure_after_r2SCAN": {"cell_angstrom": [10.5, 10.5, 29.0], "elements": "O O Si O O O O O O O Si O O O Si Si O O Si Si O O Si Si O O Si O Si Si O Si Si Si Si Si O Si Si O Si O Si O O O O O Si O O O O O O Si O O O O O O O Si O O Si O O O O O O Hf Hf Hf O O O Hf O O O O O Hf O O O Hf Hf Hf O O O Hf O O O O O Hf O O O O O O O Hf O O O O Hf O Hf O O Hf Hf O O O Hf O O O O O Hf O Hf Hf Hf Hf O Hf O O O Hf O Hf O O Sr Sr O O Sr O O Sr O Sr Sr Sr O Sr", "tags": "1010001011010010111101101000001110001111111110101111000010000010000101112211222121112211111212222121121221212212111112122111222222211112111222211111111111111111", "positions_angstrom": [[8.711, 8.755, 10.017], [10.096, 2.97, 6.032], [2.475, 0.177, 11.003], [10.276, 7.886, 8.155], [8.275, 9.634, 7.512], [0.673, 5.413, 7.274], [7.877, 3.81, 10.329], [6.567, 9.819, 5.367], [1.236, 6.3, 9.658], [1.555, 0.658, 12.196], [7.968, 6.648, 6.381], [7.157, 8.153, 18.057], [10.433, 0.871, 7.577], [6.603, 4.826, 8.373], [6.696, 6.955, 11.977], [10.237, 1.318, 6.022], [1.759, 3.765, 13.593], [9.956, 0.949, 13.436], [8.932, 1.456, 12.265], [1.418, 5.112, 10.713], [8.426, 7.992, 5.525], [5.173, 3.088, 13.187], [5.201, 4.554, 12.577], [3.906, 7.888, 7.931], [5.822, 10.074, 10.392], [9.047, 0.356, 5.398], [1.273, 0.52, 8.408], [5.052, 3.951, 6.552], [8.095, 9.594, 5.899], [8.754, 8.41, 8.464], [5.437, 4.359, 10.893], [4.805, 8.959, 10.74], [3.014, 2.638, 9.569], [2.573, 0.771, 5.868], [4.541, 2.48, 7.002], [5.128, 10.182, 6.032], [5.31, 7.812, 11.821], [0.54, 10.268, 13.129], [8.75, 9.079, 11.599], [7.899, 7.943, 12.398], [6.717, 4.884, 9.985], [3.462, 9.529, 11.565], [2.301, 5.242, 13.47], [2.612, 4.072, 10.187], [2.011, 6.28, 14.681], [2.347, 10.496, 7.303], [7.816, 2.378, 12.846], [4.578, 6.407, 7.782], [9.437, 3.42, 10.053], [-0.001, 4.349, 10.805], [7.064, 6.368, 10.5], [9.564, 1.962, 10.789], [7.896, 7.128, 7.95], [5.435, 1.147, 6.714], [3.135, 2.264, 6.206], [9.962, 4.317, 6.994], [8.15, 0.063, 11.806], [4.354, 2.448, 8.609], [2.32, 7.533, 7.692], [6.473, 6.124, 6.024], [8.878, 5.3, 6.271], [1.109, 0.936, 5.187], [4.108, 8.279, 9.458], [0.96, 6.769, 8.168], [9.624, 3.639, 8.441], [4.681, 8.892, 6.917], [5.628, 5.337, 7.175], [1.714, 2.057, 8.821], [3.78, 10.468, 5.108], [1.524, 10.176, 9.759], [1.722, 5.898, 12.062], [3.391, 1.513, 10.711], [5.676, 4.946, 21.562], [6.931, 1.444, 23.143], [8.448, 3.134, 18.128], [5.856, 1.461, 19.398], [8.399, 4.949, 21.748], [5.677, 1.445, 21.561], [5.639, -0.304, 23.518], [5.926, 9.026, 16.164], [5.637, 6.701, 23.517], [4.457, -0.304, 19.937], [2.874, 3.11, 15.975], [9.723, 4.706, 17.966], [0.384, 3.197, 23.51], [9.516, 6.697, 22.036], [4.646, 8.914, 17.755], [1.876, 6.814, 19.817], [7.127, 1.436, 17.79], [3.083, -0.171, 18.38], [8.357, -0.288, 18.115], [6.933, 8.443, 23.143], [6.982, -0.284, 19.631], [3.152, 1.448, 21.757], [5.68, 8.442, 21.56], [9.514, 3.197, 22.035], [0.385, -0.304, 23.51], [7.026, 3.168, 19.622], [8.401, 8.446, 21.749], [9.662, 6.778, 19.889], [5.397, 7.39, 15.298], [4.263, 6.7, 22.048], [1.721, -0.402, 19.818], [8.081, 6.695, 23.566], [2.826, 3.197, 23.57], [4.909, 6.697, 19.754], [5.638, 3.199, 23.518], [10.006, 3.134, 19.886], [8.078, 3.197, 23.562], [1.676, 8.446, 23.143], [9.651, 1.388, 17.88], [0.384, 6.697, 23.51], [4.945, -0.277, 14.92], [9.692, 8.698, 17.822], [5.768, 4.819, 19.393], [4.458, 3.153, 19.847], [0.418, 1.292, 19.481], [0.427, 4.941, 21.554], [8.788, 6.592, 15.912], [1.677, 4.945, 23.142], [6.933, 4.947, 23.143], [2.014, 4.391, 18.329], [7.731, -0.574, 16.105], [1.993, 1.591, 18.271], [9.514, -0.302, 22.037], [3.149, 8.449, 21.757], [2.825, -0.302, 23.572], [3.15, 4.948, 21.756], [0.424, 1.445, 21.555], [8.08, -0.304, 23.565], [4.265, -0.302, 22.048], [9.673, -0.3, 19.878], [8.857, 6.693, 17.846], [0.681, 8.354, 19.309], [5.762, 8.562, 19.456], [4.266, 3.199, 22.046], [1.979, 8.895, 17.549], [3.422, 3.092, 17.808], [4.8, 4.632, 17.616], [0.426, 8.442, 21.555], [8.397, 1.446, 21.749], [1.678, 1.446, 23.142], [2.824, 6.697, 23.57], [0.6, 5.22, 19.428], [7.294, 5.396, 18.259], [0.57, 6.64, 17.696], [0.283, 8.083, 15.768], [3.618, 8.208, 13.924], [6.439, 5.644, 12.921], [4.518, 1.31, 17.834], [0.627, 4.36, 16.009], [1.435, 9.679, 14.278], [10.254, 9.127, 12.23], [3.166, 1.794, 14.195], [3.927, 5.403, 13.077], [3.172, 6.649, 17.738], [6.093, 1.737, 11.226], [6.688, 5.35, 15.775], [8.124, 3.426, 16.195], [7.072, 1.579, 15.218]]}, "run_times": ["melt and quench of 2 cells with the learned potential PET-MAD, 64 runs (160 atoms): 2,060 to 5,392 s each on 4 vCPUs (AMD EPYC, Intel Xeon).", "r²SCAN relaxation, 127 runs (160 atoms): 83 to 706 s each on 16 vCPUs (AMD EPYC, Intel Xeon).", "HSE06 single point, 4 runs (160 atoms): 406 to 810 s each on 16 vCPUs (AMD EPYC, Intel Xeon)."]}